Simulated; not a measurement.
{"formula": "Cs2UBr6Cl", "space_group": "R-3", "property": "effective masses", "method": {"name": "r²SCAN+U without spin–orbit coupling or phonons, as the bare bands' conductivity masses, averaged over each edge's carriers at 300 K", "program": "The DFT code and BoltzTraP2 26.3.1"}, "notes": ["A carrier's mass is the harmonic mean over directions.", "The distance to the next band is the least at one k-point, among the states within 0.1 eV of the edge.", "A density-of-states mass is that of one band with both spins which would hold as many carriers.", "The moments are held in their order, which a real crystal may have lost at 300 K. Another order, even of nearly the same energy, can halve or double a heavy mass.", "These masses can depend strongly on the U, and with the same U two codes differed by a quarter in one of our tests. Real carriers in such a crystal may hop as small polarons, which are left out.", "In reality an actinide's 5f bands are much changed by spin–orbit coupling and by correlation, which are left out, so the figures for any edge that is made of them are only a rough guide.", "Coordinates of k are in the reciprocal axes of the conventional cell.", "The remaining notes are on the crystal's structure and ground state.", "The ground state's moments on uranium are the spins alone, without the orbital moments that spin–orbit coupling brings. The real moments on uranium, and their order, may be quite different, or they may vanish.", "In our tests on UO₂, CeO₂ and CeF₃, the gap in r²SCAN+U was about 1 to 3 eV too narrow (against the measured gaps in Chen and Kaltsoyannis, J. Phys. Chem. C 126, 11426, 2022; Lukens et al., Chemical Science, 2023; and Itoh et al., Journal of Luminescence, 2009).", "r²SCAN+U can choose the wrong magnetic order, or give one to a crystal that really has none."], "caution": "Some of these results are doubtful; see the notes after them.", "values": {"electron_mass_mₑ": 6.4, "electron_masses_by_direction_mₑ": {"in the ab plane": 5.7, "along c": 8.9}, "electron_density_of_states_mass_mₑ": 6.5, "effective_density_of_conduction_states_at_300_K_per_cm3": 4.1e+20, "conduction_bottom_at": "zone-boundary point k = (0.5, 0, 0.5)", "distance_to_the_next_conduction_band_of_its_spin_eV": 0.0, "distance_to_the_conduction_bottom_of_the_other_spin_eV": 0.73, "hole_mass_mₑ": 13, "hole_masses_by_direction_mₑ": {"in the ab plane": 11, "along c": 18}, "hole_density_of_states_mass_mₑ": 8.5, "effective_density_of_valence_states_at_300_K_per_cm3": 6.3e+20, "valence_top_at": "zone-boundary point k = (0.5, 0, 0.5)", "distance_to_the_next_valence_band_of_its_spin_eV": 0.0, "distance_to_the_valence_top_of_the_other_spin_eV": 0.08}, "structure": {"cell": {"a": 9.321, "c": 16.125}, "sites": [["Cs", "6c", 0, 0, 0.2996], ["U", "3a", 0, 0, 0], ["Br", "18f", 0.0329, 0.2524, 0.0962], ["Cl", "3b", 0, 0, 0.5]], "relaxed_in": "r²SCAN+U (U = 1 eV on uranium)", "starting_structure": "a calculated one from the Alexandria database"}, "ground_state": {"method": "r²SCAN+U", "program": "dft", "energy_above_hull_meV_per_atom": 98, "magnetic_order": "ferromagnetic", "kind_of_order_is_decided_in_this_method": false}, "notes_on_the_results": {"notes": ["The gap of these bands, 0.91 eV, is well under HSE06's, 1.78, so their edges may be other states than the real ones, or have other shapes.", "The remaining notes are on the crystal's structure and ground state.", "The magnetic order is undecided, since the lowest states are too close to rank with confidence. The spins lie 7.6 Å or more apart and hardly couple, so they would be paramagnetic at all but the lowest temperatures.", "The gap depends on the order: in r²SCAN+U and on the same k-points, another state, with opposed spins and no net moment, has a gap that is 0.10 eV wider."], "on_the_method": {"known_error": "We have no test on magnets or on bands as narrow as its electrons' and holes', whose masses depend strongly on the functional and the U, and whose real carriers often hop as small polarons."}}, "run_times": {"this_property": ["r²SCAN+U single point with band energies, 5 runs (10 atoms, 128 k-points, spin-polarised): from 25 s (bands at 30 k-points) to 84 s (bands at 320 k-points) on 16 vCPUs (Intel Xeon), summing to 4.5 min.", "BoltzTraP2, band interpolation and Boltzmann transport (10 atoms, 9 bands, 245 irreducible k-points): 4 s on 4 vCPUs (Intel Xeon).", "Together these used 73 vCPU-minutes."]}}